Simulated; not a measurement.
{"formula": "BaAu3Ge", "space_group": "P4/nmm", "property": "vacancy", "of": {"defect": "Ge vacancy", "charge": 0}, "method": {"name": "r²SCAN supercell, relaxed in a fixed cell", "program": "dft", "known_error": "In 25 pure metals the vacancy's energy was 0.3 eV from the measured one on average and up to 1.1 eV off; no alloy or metallic compound was checked, and of magnetic compounds only two oxides, whose O vacancies were 0.3 and 0.9 eV too high."}, "notes": ["The values leave out spin–orbit coupling."], "structure": {"origin_choice": 2, "cell": {"a": 6.538, "c": 5.498}, "sites": [["Ba", "2a", 0.75, 0.25, 0], ["Au", "2c", 0.25, 0.25, 0.1764], ["Au", "4e", 0, 0, 0.5], ["Ge", "2c", 0.25, 0.25, 0.7145]], "relaxed_in": "r²SCAN", "starting_structure": "a calculated one from the Materials Cloud three-dimensional crystals database, as copied in the data set Massive Atomic Diversity"}, "values": {"formation_energy_with_its_atom_put_in_its_element_eV": null, "element_as": null, "change_of_net_moment_muB": null}, "ground_state": {"method": "r²SCAN", "program": "dft", "energy_above_hull_meV_per_atom": 0, "magnetic_order": "none"}, "notes_on_the_results": {"notes": ["Its energy isn't settled. One Au lies 8.0 Å away, about as far as the supercell reaches, yet its bond to one Ge, which is 5.5 Å from the defect, goes from 2.96 to 3.21 Å. So the distortion may be that of the defect and its copies together, and a lone one's may differ. In a supercell of 60 atoms that repeats every 10.8 Å, the calculation gave 0.83 eV for the vacancy, against Ge (space group Fd-3m). A lone vacancy's energy in this crystal may be very different, so nothing here counts as a value. A learned potential (PET-OMat) gave DFT its first guess."]}, "run_times": {"this_property": ["The learned potential PET-OMat, relaxations of a supercell with a vacancy (59 atoms, 1 defect position): 55 s on 16 vCPUs (AMD EPYC).", "r²SCAN relaxation in a fixed cell, 3 runs (12 k-points, 5 steps): from 40 s (59 atoms) to 77 s (60 atoms) on 16 vCPUs, summing to 3.0 min.", "r²SCAN single point, 3 runs: from 40 s (59 atoms, 12 k-points) to 2.0 min (59 atoms, 120 k-points) on 16 vCPUs, summing to 3.8 min.", "r²SCAN single point (10 atoms, 72 k-points): 17 s on 4 vCPUs (Intel Xeon).", "Together these used 2.1 vCPU-hours.", "Its runs, timed or not, include those on the perfect crystal, but not any shared ones behind its element's energy."]}}